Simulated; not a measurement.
{"formula": "BaSb2Se4", "space_group": "Cmcm", "property": "spin–orbit splittings at the band edges", "method": {"name": "r²SCAN with spin–orbit coupling", "program": "dft", "known_error": "In our tests on 11 semiconductors with no atom heavier than tellurium, r²SCAN's split-off energies were typically 5% under the measured ones (in Carrier and Wei, arXiv:cond-mat/0403409), while its gaps are usually too narrow, and its spin splittings have had only one test against measurement (Sakano et al., arXiv:1205.3005)."}, "notes": ["The bands, and so the gap, were made self-consistent with spin–orbit coupling, with no atom moved.", "The crystal has an inversion, which with time reversal keeps every level twofold, so no band's spins are split.", "Coordinates of k are in the reciprocal axes of the conventional cell.", "The remaining notes are on the crystal's structure and ground state.", "The ground state's two gaps alone don't show whether spin–orbit coupling has inverted the bands.", "With spin–orbit coupling a gap in r²SCAN+rVV10 is usually too narrow, unless the bands are inverted, so it needn't be nearer the real one than the gap without."], "caution": "Some of these results are doubtful; see the notes after them.", "structure": {"cell": {"a": 4.198, "b": 13.592, "c": 14.225}, "sites": [["Ba", "4c", 0, 0.1084, 0.25], ["Sb", "8f", 0, 0.3657, 0.0673], ["Se", "4a", 0, 0, 0], ["Se", "4c", 0, 0.4334, 0.25], ["Se", "8f", 0, 0.2676, 0.6121]], "relaxed_in": "r²SCAN+rVV10", "starting_structure": "a calculated one from the Alexandria database"}, "values": {"r²SCAN_gap_without_the_coupling_eV": 0.25, "r²SCAN_gap_with_the_coupling_eV": 0.13, "valence_top_at": "zone-boundary point k = (0, 1, 0)", "conduction_bottom_at": "zone-boundary point k = (0, 1, 0)", "valence_spin_splitting_meV": 0, "valence_spin_splitting_coefficient_α_eV_Å": 0, "conduction_spin_splitting_meV": 0, "conduction_spin_splitting_coefficient_α_eV_Å": 0}, "ground_state": {"method": "r²SCAN+rVV10", "program": "dft", "energy_above_hull_meV_per_atom": 77, "magnetic_order": "none"}, "notes_on_the_results": {"notes": ["In so narrow a gap the coupling may have inverted the bands, which this calculation doesn't check.", "Without the coupling, neither edge is a threefold level that lies clear of the other bands, so no split-off energy is given.", "The remaining notes are on the crystal's structure and ground state.", "The crystal lies 77 meV per atom above another structure of this formula, a measured one (COD 7222959) in space group P2_1/c.", "In r²SCAN+rVV10, a gap as narrow as this crystal's is often half the real one, or less."]}, "run_times": {"this_property": ["r²SCAN single point, 2 runs (14 atoms): 12 s (24 k-points) and 21 s (96 k-points) on 4 vCPUs (AMD EPYC).", "r²SCAN single point with band energies (14 atoms, 80 k-points, bands at 84 k-points): 17 s on 16 vCPUs (AMD EPYC).", "r²SCAN single point with band energies, 2 runs (14 atoms, 80 k-points): 22 s (bands at 4 k-points) and 26 s (bands at 11 k-points) on 4 vCPUs (AMD EPYC).", "r²SCAN+SOC single point with band energies (14 atoms, 48 k-points, with a search for the band edges over many further k-points): 24 s on 16 vCPUs (AMD EPYC).", "Together these used 16 vCPU-minutes."]}}